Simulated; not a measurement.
{"formula": "FeSi4P4", "space_group": "P1", "property": "point defect", "of": {"defect": "S on P's site", "site": ["P", "1a", 0.1568, 0.0112, 0.3092]}, "method": {"name": "DD-RSH-CAM supercell at one k-point, with the atoms held where r²SCAN left them after a search in PBEsol, and corrected for its size", "program": "VASP 6.6.1, with our DFT code for the band gap and the permittivities, and pydefect 0.10.1 for the correction", "known_error": "Seventeen donors' levels were 0.19 eV from measured ones on average, but the six deeper than 0.1 eV were 0.4 off and the worst 1.7."}, "notes": ["VASP then ran DD-RSH-CAM on three of the defect's structures and on the perfect cell, with the atoms held. Those are the states that were stable in r²SCAN or might become so, and the hybrid hasn't tested any other charge. The valence-band top is the perfect cell's highest level, moved by r²SCAN's step from its k-point to the true top, and the gap of 1.5 eV is DD-RSH-CAM's by our DFT code. DD-RSH-CAM's share of exact exchange falls from 100% at short range to 7% at long range, which is the inverse of the crystal's electronic permittivity, and is half way between at 0.4 Å. Where a band edge is made of d levels whose shell isn't full, DD-RSH-CAM's gap can be far too wide: by 1 to 3 eV in the monoxides from MnO to NiO (Liu et al., 2020, J. Phys.: Condens. Matter 32, 015502). In our tests it is 0.7 eV too wide in TiO₂, whose shell is empty, and in LiCoO₂, whose cobalt has no moment, it is 6.5 eV where HSE06 gives 4.2.", "Only the nearest neighbours are listed, so longer bonds may be left out.", "A shallow level's depth isn't the hybrid's own, since the model takes its mass and permittivity from the study in r²SCAN.", "The remaining notes are on the crystal's structure and ground state.", "The gap in r²SCAN is typically 20 to 30% too narrow, by our tests."], "values": {"host_band_gap_eV": 1.45, "stable_charges": [1, 0], "transition_levels": [{"charges": "+1/0", "above_valence_band_eV": 1.41, "below_conduction_band_eV": 0.04, "kind": "shallow donor"}]}, "structure": {"cell": {"a": 4.873, "b": 5.545, "c": 6.06, "alpha": 85.34, "beta": 68.37, "gamma": 70.39}, "sites": [["Fe", "1a", 0, 0, 0], ["Si", "1a", 0.2385, 0.3382, 0.431], ["Si", "1a", 0.3458, 0.5999, 0.8853], ["Si", "1a", 0.681, 0.7771, 0.2165], ["Si", "1a", 0.8473, 0.9715, 0.6973], ["P", "1a", 0.1568, 0.0112, 0.3092], ["P", "1a", 0.3296, 0.2194, 0.7686], ["P", "1a", 0.6341, 0.3998, 0.1177], ["P", "1a", 0.7637, 0.6423, 0.5646]], "relaxed_in": "r²SCAN", "starting_structure": "a calculated one from the Materials Project"}, "ground_state": {"method": "r²SCAN", "program": "our DFT code", "energy_above_hull_meV_per_atom": 0, "magnetic_order": "none"}, "notes_on_the_results": {"notes": ["Charges from +1 to −1 were calculated, in a supercell of 63 atoms whose images lie 9.5 Å apart. There, at one mean-value k-point, away from Γ, VASP relaxed 14 defect structures with PBEsol, and then, with r²SCAN, the best at each charge that the defect held. A relaxation stops, often at its first step in the second functional, once it is predicted to gain under 4 meV more in the first or 8 meV in the second, and that gain is counted. One that runs out of steps may have up to 50 meV left. The size correction (after Kumagai and Oba) uses a static permittivity of 16.7 to 20.0 by axis. Of three sites it is on the one that is lowest at a charge of +1, by 0.05 and 0.13 eV in PBEsol. Its other charges were started only there, and on another site its levels may differ. Of the four sites that P has, only three were calculated.", "As the Fermi level rises through the gap, the defect's charge goes from +1 to 0. (+1/0) is shallow: no deeper state of its electron was found, and a hydrogen-like model with a calculated band mass of 1 free-electron masses binds it by roughly 0.042 eV. No negative state was found to be stable in the gap (though the crossing (+1/−1) lies only 0.28 eV inside the conduction band).", "Counting from the valence-band top, the study from r²SCAN's energies, in HSE06's gap of 1.9 eV, has (+1/0) shallow, about 0.042 eV from the conduction-band bottom by a hydrogen-like model.", "At a charge of +1, it has 3 Si at 2.20 to 2.38 Å and 1 Fe at 2.33 Å, where P had 3 Si at 2.22 to 2.32 Å and 1 Fe at 2.28 Å.", "This method can miss carriers that trap themselves on low-spin Co in its oxides, so it may miss one on Fe here, and a shallow level may in truth be deep. At a charge of −1 the extra electrons spread widely from each of the search's usual starting structures that settled in PBEsol, whose conduction band lies too low. So four distorted starting structures were relaxed again at a k-point where that band lies 0.29 eV higher. The lowest structure that kept those electrons localised wasn't the best at that charge back at the usual k-point. A DX centre isn't ruled out."]}, "run_times": {"this_property": ["Our DFT code, r²SCAN DFPT permittivity and Born charges with their ground state (9 atoms, 120 k-points, further k-points of its own for the field's response): 43 s on 16 vCPUs (AMD EPYC).", "Our DFT code, RPA@r²SCAN dielectric matrix at one q-point with its ground state (9 atoms, 4 k-points, 1,285 empty bands, 150 eV screening cutoff): 20 s on 16 vCPUs (Intel Xeon).", "Our DFT code, DD-RSH-CAM single point (9 atoms, 120 k-points): 3.0 min on 16 vCPUs (Intel Xeon).", "Our DFT code, DD-RSH-CAM's screened stand-in single point with band energies (9 atoms, 120 k-points, bands at 8 k-points): 2.8 min on 16 vCPUs (Intel Xeon).", "Our DFT code, r²SCAN single point (9 atoms, 75 k-points): 10 s on 4 vCPUs (Intel Xeon 6975P-C).", "Our DFT code, HSE06 single point with band energies (9 atoms, 120 k-points, bands at 8 k-points): 3.6 min on 16 vCPUs (AMD EPYC).", "Our DFT code, r²SCAN single point with band energies (9 atoms, 150 k-points, bands at 4 k-points): 14 s on 4 vCPUs (Intel Xeon 6975P-C).", "Our DFT code, r²SCAN DFPT Γ-point phonons, permittivity and Born charges with their ground state (9 atoms, 120 k-points, further k-points of its own for the field's response): 60 s on 16 vCPUs (AMD EPYC).", "pydefect, finite-size charge corrections, 16 runs: 1 to 2 s each on 4 vCPUs (AMD EPYC), summing to 18 s.", "Its runs, timed or not, include those on the perfect crystal, and the semilocal search for the defect's structures."]}}